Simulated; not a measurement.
{"formula": "LaAgSb2", "space_group": "P4/nmm", "property": "the elastic constants, and the bulk, shear and Young's moduli", "method": {"name": "small strains, starting from the crystal as relaxed in PBE+D3", "program": "our DFT code", "run_in": "PBE+D3", "as_run": ["Our DFT code strained the relaxed crystal, in PBE+D3."], "in_general": "The cell is strained slightly along each independent direction, its atoms are relaxed, and the elastic constants are read from the stresses, in the ground state's own method and magnetic order. The moduli are Hill's means for a dense polycrystal at 0 K. They say how a perfect crystal gives at first, and nothing of when it yields or breaks. Our DFT code, VASP or ABINIT gives the forces and stresses, and our own scripts fit the constants to them. Outside our DFT code they also relax the atoms, and they correct VASP's stress for its cutoff."}, "notes": ["Our DFT code strained the relaxed crystal, in PBE+D3."], "structure": {"origin_choice": 2, "cell": {"a": 4.387, "c": 10.644}, "sites": [["La", "2c", 0.25, 0.25, 0.2601], ["Ag", "2a", 0.75, 0.25, 0], ["Sb", "2b", 0.75, 0.25, 0.5], ["Sb", "2c", 0.25, 0.25, 0.8269]], "relaxed_in": "PBE+D3", "starting_structure": "a calculated one from the Materials Project"}, "values": {"bulk_modulus_in_GPa": 69, "shear_modulus_in_GPa": 36, "Young's_modulus_in_GPa": 93}, "notes_on_the_results": {"notes": ["Elastic constants in GPa (atoms relaxed under strains of about 2%, x along a and y in the plane of a and b): C₁₁ = 122, C₁₂ = 57.1, C₁₃ = 49.3, C₃₃ = 83.6, C₄₄ = 38.1, C₆₆ = 56.4.", "A polycrystal, by Hill's mean: bulk modulus 69.4 GPa, shear modulus 36.4 GPa, Young's modulus 93.0 GPa, Poisson's ratio 0.28."]}, "run_times": {"this_calculation": ["Our DFT code, PBE+D3 relaxation in a fixed cell for the elastic constants, 4 runs (8 atoms, 1,792 k-points): from 24 s (3 steps) to 1.7 min (6 steps) on 16 vCPUs (AMD EPYC), summing to 3.7 min."]}}